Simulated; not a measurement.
{"material": "amorphous SiO₂/largely crystalline HfO₂ with an oxide layer of 50% Po and 50% Ta", "family": "dipole layers between amorphous silica and largely crystalline hafnia", "design": {"dopant": "Po", "codopant": "Ta", "share": 50}, "added_cations_1e14_per_cm2": {"Po": 3.63, "Ta": 3.63}, "method": "Learned potentials made this structure. NEP89 quenched the two films, and PET-MAD relaxed them, and then, with every mass set to 25 u, melted the middle of the stack at 5000 K, held it at 3200 K for 4.5 ps, cooled it to 1400 K in 9 ps and then to 100 K, and relaxed it. r²SCAN at 500 eV (PAW, Γ point, dipole correction) then relaxed it for up to 12 steps, towards 0.12 eV/Å. Atoms tagged 0 stayed where the potentials put them, and those tagged 2 moved as one body. The undoped stacks' and crystalline oxides' values were calculated beforehand in the DFT code, with the same PAW files. A threshold shift is the vacuum step of a blank, which is the same stack with a layer of HfO₂, less this stack's.", "check_against_measurements": "This method missed its check: for six elements, differences between mean shifts were 0.32 V off, where 0.25 was allowed and predicting no change gives 0.44. That supports a large change's direction, and not its size. The other quantities are unchecked. No measured shift was compared for Po.", "limits": "There is no silicon channel, gate metal or fixed charge, and the layer was put at the interface by hand. The potentials have no explicit long-range electrostatics. PET-MAD's energies favour large dipoles more than r²SCAN's do, so it probably exaggerates differences between layers. The slab's free faces can set its gap. The melt's height is fixed by an assumed volume for each oxide, which the added thickness mostly repeats.", "note": "This is one small glass. Its step scatters from glass to glass by 0.6 to 1.2 V, depending on the layer, so only the mean of many is a prediction. A state's shares are as the DFT code divides it among the atoms, and another division would give other shares.", "zero_of_the_shifts": "The blank only adds HfO₂ to HfO₂, which should shift nothing, yet its vacuum step lies 0.26 ± 0.05 V from that of the stack with no layer, for an unknown cause. So the zero of these shifts is unsure by about that much, and those from the blank were mostly more negative than the measured ones.", "threshold_shift_of_all_cells_V": {"mean": -0.796, "standard_error": 0.076, "cells": 125, "mean_from_the_stack_with_no_layer": -0.512}, "r2SCAN": {"vacuum_step_hafnia_less_silica_eV": -0.657, "slab_gap_eV": 3.378, "highest_filled_state_shares": {"O": 0.96, "Si": 0.0, "Hf": 0.04, "Ta": 0.0, "Po": 0.0}, "lowest_empty_state_shares": {"O": 0.47, "Si": 0.03, "Hf": 0.05, "Ta": 0.04, "Po": 0.41}, "threshold_shift_V": -1.204, "largest_force_left_eV_per_angstrom": 0.118, "dopants": {"Po": {"effective_coordination_number": 4.54, "oxygen_bond_angstrom": 2.165, "share_of_its_oxygens_on_Si": 0.4, "share_of_its_oxygens_on_Hf": 0.6}, "Ta": {"effective_coordination_number": 5.26, "oxygen_bond_angstrom": 1.941, "share_of_its_oxygens_on_Si": 0.38, "share_of_its_oxygens_on_Hf": 0.52}}, "Si_O_Si_bridges": 39, "oxygens_on_one_Si": 18, "O_O_bonds": 0}, "structure_from_the_learned_potentials": {"cell_angstrom": [10.5, 10.5, 30.0], "elements": "O O O O Si O Si O O O O O Si O O Si Si Si O Si Si O O O Si O Si O O Si O O O Si O O O O O Si Si O O Si O O O O O Si Si O O O O O O Si Si O Si O O O Si Si O O Si O O Si O Hf Hf O O O O O O O O O O O O Hf O O Hf Hf O O O Hf Hf O O Hf O Hf Hf O Hf Hf Hf Hf O O Hf O Hf O O O O O O O O O O Hf O O O O Hf Hf Hf Hf O O O O Hf O Hf O O Hf O O O O Ta Ta O O O Po O O O Ta O Po O Po Po O O O O O Ta O O O", "tags": "01001111001000010100011011110001001000001110110010001011111100011010110121211222221112211222122211121112112111222212111121112122211212222221211111111111111111111111111111", "positions_angstrom": [[7.958, 3.794, 7.857], [6.174, 8.433, 10.2], [5.118, 6.359, 5.557], [9.864, 5.05, 6.306], [2.877, 9.745, 9.752], [0.786, 2.914, 9.982], [4.519, 3.934, 10.565], [8.714, 1.004, 12.772], [9.252, 0.925, 8.008], [0.346, 1.408, 5.876], [4.524, 5.508, 11.025], [6.62, 9.999, 7.871], [1.799, 3.466, 8.82], [5.679, 4.941, 7.646], [5.818, 0.955, 5.698], [3.904, 9.837, 13.923], [1.825, 1.175, 6.553], [7.527, 0.344, 11.866], [1.164, 7.209, 6.764], [4.845, 2.131, 6.249], [5.746, 4.946, 6.013], [6.006, 3.664, 9.894], [5.715, 6.807, 15.276], [1.703, 10.051, 6.559], [0.951, 1.415, 10.599], [6.176, 0.973, 12.414], [7.166, 7.884, 11.357], [8.701, 1.267, 15.35], [5.318, 7.782, 7.887], [0.31, 5.913, 7.338], [3.46, 8.271, 6.212], [4.453, 3.066, 11.923], [8.858, 8.914, 9.038], [5.643, 9.071, 8.82], [2.674, 8.872, 11.103], [2.117, 8.838, 8.637], [7.311, 4.863, 5.548], [4.976, 3.59, 5.497], [1.847, 2.175, 7.841], [2.095, 8.552, 7.039], [9.521, 7.53, 9.63], [4.86, 4.331, 14.219], [7.773, 0.535, 10.266], [9.296, 1.217, 6.379], [3.073, 6.169, 14.96], [3.264, 3.727, 9.519], [4.357, 10.012, 9.138], [9.771, 6.56, 8.363], [8.374, 7.046, 10.674], [6.4, 3.652, 8.33], [5.002, 7.804, 6.287], [8.697, 2.614, 5.803], [0.432, 7.58, 10.414], [8.28, 0.032, 5.83], [10.322, 0.33, 10.23], [10.383, 6.667, 14.034], [2.387, 9.335, 14.201], [9.009, 0.028, 9.327], [8.51, 2.113, 13.977], [0.575, 0.562, 16.514], [6.719, 10.214, 6.234], [3.318, 1.574, 5.975], [5.481, 2.404, 7.759], [0.953, 1.648, 12.207], [0.849, 2.772, 13.384], [8.514, 4.124, 6.361], [2.326, 0.726, 10.098], [6.064, 8.851, 5.609], [9.616, 7.546, 15.165], [0.35, 8.975, 12.523], [1.253, 4.799, 8.07], [1.365, 8.059, 11.65], [6.21, 2.326, 22.68], [6.141, 9.345, 20.199], [7.674, 2.324, 24.072], [9.376, 6.58, 16.401], [6.836, 1.435, 17.654], [0.957, 5.827, 22.683], [0.957, 9.331, 22.679], [0.96, 2.33, 22.689], [8.932, 9.34, 22.482], [3.721, 7.58, 24.438], [9.068, 2.067, 18.773], [10.192, 4.132, 20.818], [2.584, 6.249, 19.726], [6.527, 4.072, 24.502], [3.684, 9.341, 22.483], [4.746, 5.202, 16.181], [3.358, 4.402, 17.396], [3.719, 4.078, 24.449], [5.097, 7.575, 22.973], [7.679, 5.824, 24.071], [0.158, 8.742, 15.641], [1.282, 7.579, 24.491], [8.935, 2.328, 22.49], [5.091, 0.577, 22.972], [6.376, 8.501, 14.642], [10.27, 5.942, 18.716], [10.436, 0.594, 20.826], [10.341, 0.58, 22.974], [5.097, 0.436, 20.83], [3.57, 7.788, 19.009], [5.106, 0.477, 16.889], [6.532, 7.575, 24.498], [6.044, 5.992, 19.954], [7.498, 3.327, 18.12], [7.679, 9.328, 24.068], [3.314, 1.106, 19.997], [4.998, 6.388, 18.317], [7.599, 7.344, 20.231], [2.429, 5.827, 24.068], [6.206, 9.326, 22.683], [2.428, 2.328, 24.077], [8.967, 4.079, 24.445], [4.83, 8.721, 13.148], [1.275, 0.577, 24.501], [4.758, 9.674, 15.318], [2.02, 6.806, 12.462], [4.262, 1.713, 18.465], [8.339, 8.262, 14.574], [8.966, 0.576, 24.447], [10.261, 7.593, 20.886], [7.636, 4.74, 19.588], [9.233, 5.917, 20.362], [6.524, 0.577, 24.497], [10.365, 9.243, 18.53], [3.717, 0.58, 24.445], [1.278, 4.081, 24.503], [10.344, 7.58, 22.97], [0.2, 2.438, 19.848], [9.547, 9.38, 20.338], [10.343, 4.076, 22.977], [5.034, 1.882, 15.441], [8.934, 5.83, 22.486], [8.971, 7.581, 24.439], [3.686, 5.825, 22.486], [2.428, 9.332, 24.067], [3.684, 2.332, 22.491], [5.091, 4.073, 22.977], [6.878, 9.754, 16.319], [6.208, 5.823, 22.686], [3.229, 4.469, 19.376], [2.402, 8.082, 17.426], [9.8, 3.091, 13.755], [1.599, 4.151, 13.019], [3.001, 0.217, 16.764], [10.257, 4.998, 17.106], [1.536, 9.71, 17.781], [1.531, 1.123, 18.703], [5.135, 9.327, 18.534], [1.588, 1.995, 14.591], [0.558, 10.198, 14.186], [6.129, 4.188, 17.06], [6.601, 6.931, 12.564], [3.896, 0.842, 13.384], [1.521, 5.744, 14.056], [7.868, 10.014, 19.51], [8.489, 0.278, 17.179], [8.807, 3.915, 16.805], [4.658, 6.206, 12.966], [1.994, 2.146, 16.741], [5.016, 7.656, 20.729], [0.75, 3.557, 18.096], [4.93, 4.398, 20.49], [2.316, 2.898, 20.235], [0.94, 4.772, 15.648], [5.231, 2.299, 13.548], [7.101, 2.857, 13.86], [7.58, 9.237, 12.181], [2.621, 9.621, 19.482]]}, "structure_after_r2SCAN": {"cell_angstrom": [10.5, 10.5, 30.0], "elements": "O O O O Si O Si O O O O O Si O O Si Si Si O Si Si O O O Si O Si O O Si O O O Si O O O O O Si Si O O Si O O O O O Si Si O O O O O O Si Si O Si O O O Si Si O O Si O O Si O Hf Hf O O O O O O O O O O O O Hf O O Hf Hf O O O Hf Hf O O Hf O Hf Hf O Hf Hf Hf Hf O O Hf O Hf O O O O O O O O O O Hf O O O O Hf Hf Hf Hf O O O O Hf O Hf O O Hf O O O O Ta Ta O O O Po O O O Ta O Po O Po Po O O O O O Ta O O O", "tags": "01001111001000010100011011110001001000001110110010001011111100011010110121211222221112211222122211121112112111222212111121112122211212222221211111111111111111111111111111", "positions_angstrom": [[7.958, 3.794, 7.857], [6.15, 8.412, 10.196], [5.118, 6.359, 5.557], [9.864, 5.05, 6.306], [2.874, 9.756, 9.743], [0.785, 2.919, 9.98], [4.508, 3.935, 10.545], [8.705, 0.977, 12.731], [9.252, 0.925, 8.008], [0.346, 1.408, 5.876], [4.474, 5.488, 11.044], [6.62, 9.999, 7.871], [1.799, 3.466, 8.82], [5.679, 4.941, 7.646], [5.818, 0.955, 5.698], [3.847, 9.836, 13.852], [1.825, 1.175, 6.553], [7.513, 0.305, 11.848], [1.164, 7.209, 6.764], [4.845, 2.131, 6.249], [5.746, 4.946, 6.013], [6.004, 3.684, 9.892], [5.632, 6.817, 15.28], [1.703, 10.051, 6.559], [0.944, 1.414, 10.582], [6.153, 0.877, 12.45], [7.146, 7.845, 11.342], [8.64, 1.276, 15.288], [5.318, 7.782, 7.887], [0.31, 5.913, 7.338], [3.46, 8.271, 6.212], [4.425, 3.025, 11.873], [8.858, 8.914, 9.038], [5.643, 9.071, 8.82], [2.646, 8.909, 11.102], [2.117, 8.838, 8.637], [7.311, 4.863, 5.548], [4.976, 3.59, 5.497], [1.847, 2.175, 7.841], [2.095, 8.552, 7.039], [9.503, 7.523, 9.625], [4.847, 4.348, 14.155], [7.747, 0.539, 10.248], [9.296, 1.217, 6.379], [3.019, 6.116, 14.857], [3.268, 3.729, 9.489], [4.357, 10.012, 9.138], [9.771, 6.56, 8.363], [8.353, 7.009, 10.65], [6.4, 3.652, 8.33], [5.002, 7.804, 6.287], [8.697, 2.614, 5.803], [0.414, 7.588, 10.399], [8.28, 0.032, 5.83], [10.308, 0.334, 10.225], [10.314, 6.688, 13.925], [2.332, 9.348, 14.165], [8.995, 0.03, 9.324], [8.478, 2.108, 13.912], [0.513, 0.591, 16.458], [6.719, 10.214, 6.234], [3.318, 1.574, 5.975], [5.481, 2.404, 7.759], [0.954, 1.625, 12.19], [0.822, 2.779, 13.334], [8.514, 4.124, 6.361], [2.316, 0.738, 10.062], [6.064, 8.851, 5.609], [9.535, 7.557, 15.055], [0.318, 9.016, 12.496], [1.253, 4.799, 8.07], [1.33, 8.095, 11.631], [6.116, 2.301, 22.522], [6.074, 9.341, 20.082], [7.58, 2.298, 23.915], [9.231, 6.55, 16.249], [6.754, 1.417, 17.56], [0.862, 5.801, 22.526], [0.863, 9.306, 22.522], [0.865, 2.304, 22.532], [8.838, 9.314, 22.325], [3.627, 7.555, 24.281], [8.967, 2.017, 18.648], [10.1, 4.112, 20.661], [2.464, 6.29, 19.627], [6.433, 4.047, 24.344], [3.59, 9.315, 22.326], [4.657, 5.201, 16.146], [3.192, 4.382, 17.281], [3.625, 4.053, 24.292], [5.003, 7.549, 22.816], [7.585, 5.798, 23.914], [0.068, 8.745, 15.548], [1.188, 7.554, 24.334], [8.841, 2.302, 22.333], [4.997, 0.551, 22.814], [6.308, 8.5, 14.642], [10.203, 5.89, 18.557], [10.338, 0.565, 20.678], [10.247, 0.554, 22.817], [5.033, 0.439, 20.68], [3.47, 7.818, 18.933], [5.037, 0.452, 16.84], [6.438, 7.549, 24.34], [5.976, 5.983, 19.883], [7.378, 3.291, 18.065], [7.585, 9.303, 23.911], [3.241, 1.173, 19.946], [4.844, 6.319, 18.258], [7.526, 7.349, 20.09], [2.335, 5.801, 23.911], [6.112, 9.3, 22.526], [2.334, 2.302, 23.92], [8.873, 4.053, 24.288], [4.755, 8.671, 13.121], [1.181, 0.551, 24.344], [4.695, 9.702, 15.246], [2.003, 6.837, 12.421], [4.164, 1.731, 18.383], [8.262, 8.294, 14.487], [8.872, 0.551, 24.29], [10.187, 7.562, 20.724], [7.549, 4.737, 19.49], [9.166, 5.892, 20.218], [6.43, 0.551, 24.34], [10.276, 9.292, 18.396], [3.623, 0.554, 24.288], [1.184, 4.055, 24.346], [10.25, 7.554, 22.813], [0.108, 2.41, 19.734], [9.454, 9.342, 20.209], [10.249, 4.051, 22.82], [4.953, 1.897, 15.375], [8.84, 5.804, 22.329], [8.877, 7.555, 24.282], [3.592, 5.799, 22.328], [2.334, 9.306, 23.91], [3.59, 2.306, 22.334], [4.997, 4.048, 22.82], [6.823, 9.736, 16.282], [6.114, 5.797, 22.529], [3.179, 4.543, 19.28], [2.328, 8.119, 17.34], [9.762, 3.09, 13.671], [1.549, 4.16, 12.92], [2.942, 0.237, 16.699], [10.096, 4.963, 16.956], [1.486, 9.761, 17.698], [1.483, 1.149, 18.649], [5.068, 9.304, 18.411], [1.542, 2.05, 14.574], [0.527, 10.214, 14.156], [5.975, 4.137, 17.042], [6.55, 6.9, 12.533], [3.834, 0.835, 13.304], [1.446, 5.742, 13.965], [7.787, 10.001, 19.357], [8.445, 0.29, 17.126], [8.627, 3.891, 16.696], [4.609, 6.21, 12.953], [1.96, 2.188, 16.718], [4.941, 7.655, 20.595], [0.572, 3.454, 17.89], [4.87, 4.373, 20.389], [2.218, 2.992, 20.084], [0.834, 4.774, 15.538], [5.206, 2.287, 13.506], [7.072, 2.859, 13.762], [7.607, 9.201, 12.12], [2.565, 9.657, 19.405]]}, "run_times": ["melt and quench of 2 cells with the learned potential PET-MAD, 64 runs (170 atoms): 2,126 to 9,686 s each on 4 vCPUs (AMD EPYC, Intel Xeon).", "r²SCAN relaxation, 126 runs (170 atoms): 477 to 2,727 s each on 16 vCPUs (AMD EPYC, Intel Xeon).", "HSE06 single point, 4 runs (170 atoms): 732 to 1,342 s each on 16 vCPUs (AMD EPYC, Intel Xeon)."]}